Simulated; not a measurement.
{"formula": "Ti12MoSn3", "space_group": "Pmmm", "property": "electric field gradients and quadrupole couplings", "method": {"name": "r²SCAN", "program": "dft", "known_error": "In our tests on 74 crystals, none a known magnet or with a U, 83 quadrupole couplings lay typically 10% from the measured ones, but small ones can be far off, and in four salts with nearly degenerate d orbitals Fe's Mössbauer splittings were mostly 1.6 to 3 times too large."}, "notes": ["The gradients are for atoms at rest. Vzz is the tensor's principal value of largest size. A coupling is the size of eQVzz/h, for the isotope's tabulated quadrupole moment Q (Stone, IAEA, INDC(NDS)-0833, 2021). A site's number counts its element's sites in the structure's order.", "Spin–orbit coupling is left out, which can move the gradients at and beside Sn. In our tests it moved some heavy elements' by next to nothing, and Bi's in Bi₂Se₃ by over half.", "The gradients are those of the magnetic state, whose order, uneven filling of the orbitals or slight distortion can give a site a gradient or an asymmetry that the structure's symmetry forbids. Where it makes a site's atoms differ, the largest is given. An NQR line leaves out the hyperfine field of that order, which would split it.", "The remaining notes are on the crystal's structure and ground state.", "r²SCAN can give a metal moments that are too large, or that the real one lacks, and can choose the wrong order."], "caution": "Some of these results are doubtful; see the notes after them.", "values": {"sites": {"Ti1": {"Vzz_1e21_V_per_m2": -3.01, "asymmetry": 0.01, "Vzz_axis": "along a", "isotope": "49Ti", "quadrupole_coupling_size_MHz": 18.0, "highest_NQR_line_MHz": 3.86}, "Ti2": {"Vzz_1e21_V_per_m2": -1.19, "asymmetry": 0.15, "Vzz_axis": "along b (towards a neighbouring Ti)", "isotope": "49Ti", "quadrupole_coupling_size_MHz": 7.12, "highest_NQR_line_MHz": 1.52}, "Ti3": {"Vzz_1e21_V_per_m2": -4.83, "asymmetry": 0.59, "Vzz_axis": "along b", "isotope": "49Ti", "quadrupole_coupling_size_MHz": 28.8, "highest_NQR_line_MHz": 5.95}, "Ti4": {"Vzz_1e21_V_per_m2": 1.36, "asymmetry": 0.14, "Vzz_axis": "along c (towards a neighbouring Ti)", "isotope": "49Ti", "quadrupole_coupling_size_MHz": 8.11, "highest_NQR_line_MHz": 1.74}, "Ti5": {"Vzz_1e21_V_per_m2": -1.21, "asymmetry": 0.02, "Vzz_axis": "at 81° to its shortest bond (to Ti)", "isotope": "49Ti", "quadrupole_coupling_size_MHz": 7.25, "highest_NQR_line_MHz": 1.55}, "Mo": {"Vzz_1e21_V_per_m2": 10.8, "asymmetry": 0.07, "isotope": "95Mo", "quadrupole_coupling_size_MHz": 5.75, "highest_NQR_line_MHz": 1.72}, "Sn1": {"Vzz_1e21_V_per_m2": 3.81, "asymmetry": 0.6}, "Sn2": {"Vzz_1e21_V_per_m2": -3.44, "asymmetry": 0.36}}}, "structure": {"cell": {"a": 5.264, "b": 5.258, "c": 10.247}, "sites": [["Ti", "2m", 0, 0.255, 0], ["Ti", "2n", 0, 0.2501, 0.5], ["Ti", "2s", 0.5, 0, 0.1214], ["Ti", "2s", 0.5, 0, 0.3765], ["Ti", "4x", 0.2514, 0.5, 0.2322], ["Mo", "1f", 0.5, 0.5, 0], ["Sn", "1h", 0.5, 0.5, 0.5], ["Sn", "2q", 0, 0, 0.2506]], "relaxed_in": "r²SCAN", "starting_structure": "a calculated one from the Alexandria database"}, "ground_state": {"method": "r²SCAN", "program": "dft", "energy_above_hull_meV_per_atom": 27, "magnetic_order": "antiferromagnetic", "kind_of_order_is_decided_in_this_method": false}, "notes_on_the_results": {"notes": ["At Mo, Sn1 and Sn2, a coarser mesh of k-points may change the gradient by up to a quarter, or by 0.04 × 10²¹ V/m² where it is small.", "The remaining notes are on the crystal's structure and ground state.", "The magnetic order is undecided, since the lowest states are too close to rank with confidence."]}, "run_times": {"this_property": ["r²SCAN single point with electric field gradients, 2 runs (32 atoms, spin-polarised): 97 s (98 k-points) and 1.8 min (196 k-points) on 16 vCPUs (AMD EPYC)."]}}